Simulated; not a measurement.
{"pair": "Y–Re", "atomic_numbers": [39, 75], "series": ["Short-range repulsion between Y and another atom", "Short-range repulsion between Re and another atom"], "about": "The energy of two neutral atoms as they're pushed together, over that of the separate atoms in the same method. It sets how an ion scatters and slows in plasma etching, sputtering and implantation. Each value is that of the lowest electronic state found with the nuclei at rest. A real collision can be too fast to stay in that state, and can eject electrons, and in a solid the neighbours change the last few eV.", "method": "All-electron calculations in PySCF, spin-unrestricted, with scalar relativity (spin-free X2C), Gaussian nuclei, density fitting and no spin–orbit coupling. The basis is Dyall's uncontracted all-electron triple-zeta one, to which we added even-tempered diffuse functions, and d and f functions in its gaps. It has no counterpoise correction. Of the functionals, r²SCAN is the main one, and only ωB97M-V has a term for dispersion.", "search": "At each distance r²SCAN searched the spins and the numbers of filled σ, π, δ and φ orbitals, in the like double-zeta basis, with real orbitals and the symmetry C2v. It moved one electron at a time, tried the neighbouring distances' configurations and orbitals, and tried opposite spins on the two atoms. The other methods ranked up to twelve of its configurations within 2 eV of its lowest, in that basis. Its own lowest few and each of theirs were then run in the triple-zeta basis, where each method gives its lowest. They all start from r²SCAN's orbitals, so they can miss a state that it puts higher or lacks, as where Hartree–Fock would part the two spins further, or slide into another of the same symmetry. No solution's stability was tested, so one may be a saddle point, and too high. For each free atom, up to eight within 2 eV were run in every method. A d-block atom was also run from every high-spin filling of its s and d orbitals, and of their hybrids. Under about 100 eV, Hartree–Fock then made a like search of its own for the pair, and gives the lower of its two results. MP2 and CCSD(T) weren't run on that search's states.", "correlated_methods": "CCSD(T) is unrestricted MP2 in the triple-zeta basis, plus the difference between CCSD(T) and MP2 in the double-zeta one, without its highest empty orbitals. For the pair it's the lowest over the configurations that are lowest in r²SCAN, ωB97M-V or MP2. A run with an amplitude over 0.6 has broken down, and isn't counted, for the pair or for an atom. CCSD(T) also needs the same Hartree–Fock determinant in both bases. So under 100 eV it isn't given where a jump in the difference between their MP2 correlation energies suggests otherwise, as at about 0.2% of points. MP2 and CCSD(T) correlate the outer 16 of the 114 electrons, and are given only at distances where a gap still lies between those and the rest. In MP2 tests of four heavy pairs that freeze shallow shells, that raised the repulsion by up to 4% at 20 to 110 eV, and by up to 16% at a few eV.", "formulas": "ZBL, Kr–C and Molière aren't calculations of this pair. They're the general screened Coulomb formulas that simulators of sputtering and implantation use, with the last two on Firsov's screening length, as in SDTrimSP's manual (Mutzke et al., report IPP 2019-02).", "numerical_checks": "A sample of 89 pairs was searched again, about twice as widely. Atoms with open d shells are the hardest to search, and there is one such atom in 39 of those pairs, and two in 14. Of the sample's 1845 distances, the second search was over 0.05 eV lower at 5 (at worst by 0.08 eV, for Mg–La at 2.2 Å, or 4% of its energy of 2.11 eV), and the first at 4 (at worst by 0.12 eV, for Br–Zr at 2 Å, or 7.1% of its energy of -1.67 eV). At 24 test geometries of 12 pairs, a much finer grid, exact integrals on the same density, and dropping fewer nearly dependent functions each moved r²SCAN's repulsion by at most 0.004 eV, and at most 0.7%.", "lab_check": "This sort of pair hasn't been checked against measurements, which we have only for pairs of noble gases. Pairs of noble gases missed our check against 26 curves of 14 pairs, which were fitted to the scattering of fast beams between 1954 and 1974, and mostly come from one review (Leonas, Sov. Phys. Usp. 15, 266 (1973)). At the middles of those curves, from 0.4 to 78 eV, r²SCAN's closest approach is off by a mean 5.4% (the mark was 5%, the signed mean is +3.7% and the worst 13%), CCSD(T)'s by 5.4% and the ZBL formula's by 9.7%. In its changes between pairs, of a mean 0.61 Å, r²SCAN is off by 21% (the mark was a third), with the right sign in 219 of the 222 over 0.1 Å.", "doubts": ["All the methods lack spin–orbit coupling, which is strong in Re. In rough tests of six pairs with W, Pt, Pb or Bi (smeared r²SCAN without spin, in the double-zeta basis), it raised the repulsion by 8 to 48% at 2 to 5 eV, and moved it by up to 5% near 35 eV, and by at most 0.6% over 200 eV. So the last few eV are probably too low, and the free atom's spin needn't be the real one's.", "Some of these results are doubtful; see the notes after them."], "free_atoms_in_r²SCAN": {"Y": {"spin": 1, "highest_filled_level_eV": -3.2}, "Re": {"spin": 5, "highest_filled_level_eV": -4.91}}, "energies_eV": [{"distance_Å": 0.35, "r²SCAN": 9870.2, "LDA": 9848.7, "PBE0": 9865.0, "ωB97M-V": 9870.6, "Hartree–Fock": 9878.9, "ZBL": 10818.2, "Kr–C": 9735.7, "Molière": 11128.8}, {"distance_Å": 0.4, "r²SCAN": 6782.2, "LDA": 6763.8, "PBE0": 6778.3, "ωB97M-V": 6782.9, "Hartree–Fock": 6792.3, "ZBL": 7438.6, "Kr–C": 6630.6, "Molière": 7929.0}, {"distance_Å": 0.45, "r²SCAN": 4767.5, "LDA": 4751.5, "PBE0": 4764.3, "ωB97M-V": 4767.8, "Hartree–Fock": 4777.1, "ZBL": 5260.1, "Kr–C": 4638.8, "Molière": 5767.9}, {"distance_Å": 0.5, "r²SCAN": 3372.0, "LDA": 3359.1, "PBE0": 3369.5, "ωB97M-V": 3372.2, "Hartree–Fock": 3378.8, "ZBL": 3804.8, "Kr–C": 3318.2, "Molière": 4260.4}, {"distance_Å": 0.6, "r²SCAN": 1775.8, "LDA": 1766.9, "PBE0": 1774.6, "ωB97M-V": 1776.4, "Hartree–Fock": 1781.4, "ZBL": 2098.2, "Kr–C": 1789.8, "Molière": 2401.3}, {"distance_Å": 0.7, "r²SCAN": 1013.7, "LDA": 1006.5, "PBE0": 1013.2, "ωB97M-V": 1014.7, "Hartree–Fock": 1020.5, "MP2": 1013.9, "CCSD(T)": 1015.7, "ZBL": 1219.8, "Kr–C": 1018.2, "Molière": 1395.2}, {"distance_Å": 0.8, "r²SCAN": 604.5, "LDA": 598.5, "PBE0": 604.4, "ωB97M-V": 605.8, "Hartree–Fock": 612.5, "MP2": 605.6, "CCSD(T)": 607.4, "ZBL": 737.6, "Kr–C": 601.6, "Molière": 828.1}, {"distance_Å": 0.9, "r²SCAN": 364.9, "LDA": 359.8, "PBE0": 364.9, "ωB97M-V": 366.2, "Hartree–Fock": 373.1, "MP2": 366.2, "CCSD(T)": 368.1, "ZBL": 460.2, "Kr–C": 365.4, "Molière": 499.4}, {"distance_Å": 1.0, "r²SCAN": 221.6, "LDA": 217.5, "PBE0": 221.8, "ωB97M-V": 222.9, "Hartree–Fock": 229.5, "MP2": 222.7, "CCSD(T)": 224.6, "ZBL": 294.7, "Kr–C": 226.5, "Molière": 305.0}, {"distance_Å": 1.1, "r²SCAN": 135.6, "LDA": 132.0, "PBE0": 135.8, "ωB97M-V": 136.8, "Hartree–Fock": 143.1, "MP2": 136.2, "CCSD(T)": 138.2, "ZBL": 193.2, "Kr–C": 142.5, "Molière": 188.1}, {"distance_Å": 1.2, "r²SCAN": 82.97, "LDA": 79.82, "PBE0": 83.18, "ωB97M-V": 84.21, "Hartree–Fock": 90.28, "MP2": 83.25, "CCSD(T)": 85.26, "ZBL": 129.2, "Kr–C": 90.67, "Molière": 117.0}, {"distance_Å": 1.3, "r²SCAN": 50.24, "LDA": 47.33, "PBE0": 50.43, "ωB97M-V": 51.45, "Hartree–Fock": 57.4, "MP2": 50.12, "CCSD(T)": 52.22, "ZBL": 88.11, "Kr–C": 58.23, "Molière": 73.28}, {"distance_Å": 1.4, "r²SCAN": 29.66, "LDA": 26.93, "PBE0": 29.85, "ωB97M-V": 30.85, "Hartree–Fock": 36.7, "MP2": 29.17, "CCSD(T)": 31.36, "ZBL": 61.09, "Kr–C": 37.66, "Molière": 46.17}, {"distance_Å": 1.5, "r²SCAN": 16.79, "LDA": 14.2, "PBE0": 16.99, "ωB97M-V": 17.98, "Hartree–Fock": 23.74, "MP2": 15.97, "CCSD(T)": 18.24, "ZBL": 43.02, "Kr–C": 24.51, "Molière": 29.24}, {"distance_Å": 1.6, "r²SCAN": 8.942, "LDA": 6.457, "PBE0": 9.166, "ωB97M-V": 10.12, "Hartree–Fock": 15.28, "MP2": 7.838, "CCSD(T)": 10.16, "ZBL": 30.72, "Kr–C": 16.02, "Molière": 18.6}, {"distance_Å": 1.8, "r²SCAN": 1.003, "LDA": -0.934, "PBE0": 1.436, "ωB97M-V": 2.46, "Hartree–Fock": 6.862, "MP2": 0.417, "CCSD(T)": 2.317, "ZBL": 16.23, "Kr–C": 6.935, "Molière": 7.613}, {"distance_Å": 2.0, "r²SCAN": -1.581, "LDA": -3.474, "PBE0": -1.23, "ωB97M-V": -0.219, "Hartree–Fock": 3.286, "MP2": -1.675, "CCSD(T)": -0.323, "ZBL": 8.919, "Kr–C": 3.041, "Molière": 3.154}, {"distance_Å": 2.2, "r²SCAN": -2.556, "LDA": -4.275, "PBE0": -2.127, "ωB97M-V": -1.055, "Hartree–Fock": 1.668, "MP2": -1.955, "CCSD(T)": -0.963, "ZBL": 5.046, "Kr–C": 1.347, "Molière": 1.32}], "closest_approach": {"about": "The turning point of a head-on collision with that energy in the centre-of-mass frame, by interpolating each method's energies.", "values": [{"energy_eV": 1, "distance_Å": {"r²SCAN": 1.8, "LDA": 1.724, "PBE0": 1.822, "ωB97M-V": 1.881, "MP2": 1.77, "CCSD(T)": 1.87, "ZBL": 2.808, "Kr–C": 2.274, "Molière": 2.264}, "formulas'_errors_in_%_of_r²SCAN's_distance": {"ZBL": 56.0, "Kr–C": 26.3, "Molière": 25.8}, "of_the_methods_but_Hartree–Fock": {"spread_in_%_of_r²SCAN's_distance": 8.8, "against_ZBL": "all stop the atoms closer together"}}, {"energy_eV": 3, "distance_Å": {"r²SCAN": 1.725, "LDA": 1.669, "PBE0": 1.738, "ωB97M-V": 1.776, "Hartree–Fock": 2.026, "MP2": 1.7, "CCSD(T)": 1.771, "ZBL": 2.39, "Kr–C": 2.003, "Molière": 2.011}, "formulas'_errors_in_%_of_r²SCAN's_distance": {"ZBL": 38.5, "Kr–C": 16.1, "Molière": 16.6}, "of_the_methods_but_Hartree–Fock": {"spread_in_%_of_r²SCAN's_distance": 6.2, "against_ZBL": "all stop the atoms closer together"}}, {"energy_eV": 10, "distance_Å": {"r²SCAN": 1.583, "LDA": 1.548, "PBE0": 1.587, "ωB97M-V": 1.602, "Hartree–Fock": 1.703, "MP2": 1.568, "CCSD(T)": 1.603, "ZBL": 1.961, "Kr–C": 1.712, "Molière": 1.739}, "formulas'_errors_in_%_of_r²SCAN's_distance": {"ZBL": 23.8, "Kr–C": 8.1, "Molière": 9.8}, "of_the_methods_but_Hartree–Fock": {"spread_in_%_of_r²SCAN's_distance": 3.5, "against_ZBL": "all stop the atoms closer together"}}, {"energy_eV": 30, "distance_Å": {"r²SCAN": 1.398, "LDA": 1.382, "PBE0": 1.399, "ωB97M-V": 1.405, "Hartree–Fock": 1.446, "MP2": 1.395, "CCSD(T)": 1.408, "ZBL": 1.607, "Kr–C": 1.453, "Molière": 1.494}, "formulas'_errors_in_%_of_r²SCAN's_distance": {"ZBL": 15.0, "Kr–C": 3.9, "Molière": 6.9}, "of_the_methods_but_Hartree–Fock": {"spread_in_%_of_r²SCAN's_distance": 1.9, "against_ZBL": "all stop the atoms closer together"}}, {"energy_eV": 100, "distance_Å": {"r²SCAN": 1.162, "LDA": 1.155, "PBE0": 1.163, "ωB97M-V": 1.165, "Hartree–Fock": 1.178, "MP2": 1.163, "CCSD(T)": 1.167, "ZBL": 1.266, "Kr–C": 1.178, "Molière": 1.233}, "formulas'_errors_in_%_of_r²SCAN's_distance": {"ZBL": 9.0, "Kr–C": 1.4, "Molière": 6.1}, "of_the_methods_but_Hartree–Fock": {"spread_in_%_of_r²SCAN's_distance": 1.0, "against_ZBL": "all stop the atoms closer together"}}, {"energy_eV": 300, "distance_Å": {"r²SCAN": 0.939, "LDA": 0.936, "PBE0": 0.939, "ωB97M-V": 0.94, "Hartree–Fock": 0.945, "MP2": 0.94, "CCSD(T)": 0.941, "ZBL": 0.996, "Kr–C": 0.941, "Molière": 1.003}, "formulas'_errors_in_%_of_r²SCAN's_distance": {"ZBL": 6.0, "Kr–C": 0.2, "Molière": 6.8}, "of_the_methods_but_Hartree–Fock": {"spread_in_%_of_r²SCAN's_distance": 0.6, "against_ZBL": "all stop the atoms closer together"}}, {"energy_eV": 1000, "distance_Å": {"r²SCAN": 0.703, "LDA": 0.701, "PBE0": 0.702, "ωB97M-V": 0.703, "Hartree–Fock": 0.704, "MP2": 0.703, "CCSD(T)": 0.703, "ZBL": 0.739, "Kr–C": 0.703, "Molière": 0.763}, "formulas'_errors_in_%_of_r²SCAN's_distance": {"ZBL": 5.1, "Kr–C": 0.1, "Molière": 8.7}, "of_the_methods_but_Hartree–Fock": {"spread_in_%_of_r²SCAN's_distance": 0.3, "against_ZBL": "all stop the atoms closer together"}}, {"energy_eV": 3000, "distance_Å": {"r²SCAN": 0.517, "LDA": 0.517, "PBE0": 0.517, "ωB97M-V": 0.517, "Hartree–Fock": 0.518, "ZBL": 0.539, "Kr–C": 0.516, "Molière": 0.56}, "formulas'_errors_in_%_of_r²SCAN's_distance": {"ZBL": 4.1, "Kr–C": -0.3, "Molière": 8.3}, "of_the_methods_but_Hartree–Fock": {"spread_in_%_of_r²SCAN's_distance": 0.1, "against_ZBL": "all stop the atoms closer together"}}]}, "momentum_transfer_cross_section": {"about": "The classical scattering integral of 1 − cos θ over the impact area, at that energy in the centre-of-mass frame, by our own quadrature. A calculated curve counts only where it's positive, so the pair's attraction is left out. The nuclear stopping is the energy that the moving atom loses to one at rest, integrated over the impact area, and so is that area times half its loss in a head-on collision. It's for the elements' mean masses, and leaves out electronic stopping.", "values": [{"energy_eV": 100, "area_Å²": {"r²SCAN": 4.8, "LDA": 4.74, "PBE0": 4.8, "ωB97M-V": 4.81, "MP2": 4.81, "CCSD(T)": 4.84, "ZBL": 5.8, "Kr–C": 4.94, "Molière": 5.35}, "formulas'_errors_in_%_of_r²SCAN's_area": {"ZBL": 20.9, "Kr–C": 3.0, "Molière": 11.5}, "nuclear_stopping": {"Y on Re": {"energy_in_the_laboratory_eV": 148, "eV_Å²": {"r²SCAN": 310.0, "ZBL": 375.0}}, "Re on Y": {"energy_in_the_laboratory_eV": 309, "eV_Å²": {"r²SCAN": 650.0, "ZBL": 785.0}}}}, {"energy_eV": 300, "area_Å²": {"r²SCAN": 3.22, "LDA": 3.2, "PBE0": 3.22, "ωB97M-V": 3.22, "MP2": 3.23, "CCSD(T)": 3.24, "ZBL": 3.65, "Kr–C": 3.24, "Molière": 3.63}, "formulas'_errors_in_%_of_r²SCAN's_area": {"ZBL": 13.4, "Kr–C": 0.5, "Molière": 12.7}, "nuclear_stopping": {"Y on Re": {"energy_in_the_laboratory_eV": 443, "eV_Å²": {"r²SCAN": 624.0, "ZBL": 708.0}}, "Re on Y": {"energy_in_the_laboratory_eV": 928, "eV_Å²": {"r²SCAN": 1310.0, "ZBL": 1480.0}}}}, {"energy_eV": 1000, "area_Å²": {"r²SCAN": 1.88, "LDA": 1.87, "PBE0": 1.88, "ωB97M-V": 1.88, "MP2": 1.89, "CCSD(T)": 1.89, "ZBL": 2.07, "Kr–C": 1.87, "Molière": 2.18}, "formulas'_errors_in_%_of_r²SCAN's_area": {"ZBL": 10.0, "Kr–C": -0.5, "Molière": 16.0}, "nuclear_stopping": {"Y on Re": {"energy_in_the_laboratory_eV": 1477, "eV_Å²": {"r²SCAN": 1220.0, "ZBL": 1340.0}}, "Re on Y": {"energy_in_the_laboratory_eV": 3094, "eV_Å²": {"r²SCAN": 2550.0, "ZBL": 2800.0}}}}, {"energy_eV": 3000, "area_Å²": {"r²SCAN": 1.04, "LDA": 1.04, "PBE0": 1.04, "ωB97M-V": 1.04, "ZBL": 1.14, "Kr–C": 1.04, "Molière": 1.24}, "formulas'_errors_in_%_of_r²SCAN's_area": {"ZBL": 9.4, "Kr–C": 0.0, "Molière": 18.6}, "nuclear_stopping": {"Y on Re": {"energy_in_the_laboratory_eV": 4432, "eV_Å²": {"r²SCAN": 2030.0, "ZBL": 2220.0}}, "Re on Y": {"energy_in_the_laboratory_eV": 9283, "eV_Å²": {"r²SCAN": 4240.0, "ZBL": 4640.0}}}}]}, "electronic_states": {"about": "In r²SCAN. The screening is the energy as a share of the bare nuclei's repulsion. The spin is the excess of electrons with one spin over those with the other, or 2S. Where S² is well over S(S + 1), the determinant mixes several spin states, and its spin needn't be the true ground state's. Other methods' spins are given where their lowest configuration's differs. A dipole is positive if the second atom's end is. The next configuration's energy is over the lowest's, and is given only where one that was run lies within 1 eV. It has to differ in its numbers of σ, π, δ or φ electrons, or of doubly filled orbitals.", "values": [{"distance_Å": 0.35, "screening": 0.082, "electrons": "40 σ, 47 π, 23 δ, 4 φ", "spin": 2, "S²": 2.02, "highest_filled_level_eV": -3.79, "dipole_D": -1.9, "next_configuration_eV": 0.31, "starts_tried": 23}, {"distance_Å": 0.4, "screening": 0.0644, "electrons": "41 σ, 48 π, 21 δ, 4 φ", "spin": 2, "S²": 2.01, "highest_filled_level_eV": -3.53, "dipole_D": -2.94, "next_configuration_eV": 0.42, "starts_tried": 16}, {"distance_Å": 0.45, "screening": 0.0509, "electrons": "42 σ, 48 π, 20 δ, 4 φ", "spin": 0, "S²": 0.0, "highest_filled_level_eV": -3.75, "dipole_D": -3.69, "starts_tried": 14}, {"distance_Å": 0.5, "screening": 0.04, "electrons": "42 σ, 48 π, 20 δ, 4 φ", "spin": 0, "S²": 0.0, "highest_filled_level_eV": -4.24, "dipole_D": 0.12, "starts_tried": 7}, {"distance_Å": 0.6, "screening": 0.0253, "electrons": "42 σ, 48 π, 20 δ, 4 φ", "spin": 0, "S²": 0.0, "highest_filled_level_eV": -3.85, "dipole_D": 2.35, "starts_tried": 8}, {"distance_Å": 0.7, "screening": 0.0168, "electrons": "42 σ, 48 π, 20 δ, 4 φ", "spin": 0, "S²": 0.0, "highest_filled_level_eV": -3.96, "dipole_D": 1.56, "starts_tried": 6}, {"distance_Å": 0.8, "screening": 0.0115, "electrons": "42 σ, 48 π, 20 δ, 4 φ", "spin": 0, "S²": 0.0, "highest_filled_level_eV": -4.45, "dipole_D": 0.3, "starts_tried": 6}, {"distance_Å": 0.9, "screening": 0.0078, "electrons": "42 σ, 48 π, 20 δ, 4 φ", "spin": 0, "S²": 0.0, "highest_filled_level_eV": -5.57, "dipole_D": -0.23, "starts_tried": 5}, {"distance_Å": 1.0, "screening": 0.00526, "electrons": "42 σ, 48 π, 20 δ, 4 φ", "spin": 0, "S²": 0.0, "highest_filled_level_eV": -5.77, "dipole_D": -0.12, "starts_tried": 5}, {"distance_Å": 1.1, "screening": 0.00354, "electrons": "42 σ, 48 π, 20 δ, 4 φ", "spin": 0, "S²": 0.0, "highest_filled_level_eV": -5.42, "dipole_D": 0.01, "starts_tried": 5}, {"distance_Å": 1.2, "screening": 0.00236, "electrons": "42 σ, 48 π, 20 δ, 4 φ", "spin": 0, "S²": 0.0, "highest_filled_level_eV": -5.2, "dipole_D": -0.06, "starts_tried": 6}, {"distance_Å": 1.3, "screening": 0.00155, "electrons": "42 σ, 48 π, 20 δ, 4 φ", "spin": 0, "S²": 0.0, "highest_filled_level_eV": -4.63, "dipole_D": -0.34, "starts_tried": 11}, {"distance_Å": 1.4, "screening": 0.000986, "electrons": "42 σ, 48 π, 20 δ, 4 φ", "spin": 0, "S²": 0.0, "highest_filled_level_eV": -3.86, "dipole_D": -0.76, "starts_tried": 15}, {"distance_Å": 1.5, "screening": 0.000598, "electrons": "42 σ, 48 π, 20 δ, 4 φ", "spin": 0, "S²": 0.0, "highest_filled_level_eV": -3.32, "dipole_D": -1.28, "next_configuration_eV": 1.0, "starts_tried": 16}, {"distance_Å": 1.6, "screening": 0.00034, "electrons": "42 σ, 48 π, 20 δ, 4 φ", "spin": 0, "S²": 0.0, "highest_filled_level_eV": -2.95, "dipole_D": -1.84, "spin_in_other_methods": {"Hartree–Fock": 2}, "next_configuration_eV": 0.28, "starts_tried": 20}, {"distance_Å": 1.8, "screening": 4.29e-05, "electrons": "43 σ, 48 π, 19 δ, 4 φ", "spin": 2, "S²": 2.02, "highest_filled_level_eV": -3.59, "dipole_D": -4.71, "spin_in_other_methods": {"MP2": 0}, "next_configuration_eV": 0.88, "starts_tried": 17}, {"distance_Å": 2.0, "screening": -7.51e-05, "electrons": "44 σ, 48 π, 18 δ, 4 φ", "spin": 2, "S²": 2.24, "highest_filled_level_eV": -3.5, "dipole_D": -3.54, "spin_in_other_methods": {"Hartree–Fock": 4, "MP2": 0}, "next_configuration_eV": 0.14, "starts_tried": 22}, {"distance_Å": 2.2, "screening": -0.000133, "electrons": "44 σ, 48 π, 18 δ, 4 φ", "spin": 2, "S²": 2.34, "highest_filled_level_eV": -3.27, "dipole_D": -4.1, "spin_in_other_methods": {"Hartree–Fock": 4, "MP2": 0, "CCSD(T)": 0}, "next_configuration_eV": 0.47, "starts_tried": 27}]}, "convergence_with_the_basis": [{"distance_Å": 0.5, "r²SCAN_eV": {"double_zeta": 3392.7, "triple_zeta": 3372.0, "quadruple_zeta": 3366.0}, "triple_over_quadruple_in_%": 0.2}, {"distance_Å": 0.9, "r²SCAN_eV": {"double_zeta": 367.8, "triple_zeta": 364.9, "quadruple_zeta": 362.4}, "triple_over_quadruple_in_%": 0.7}, {"distance_Å": 1.4, "r²SCAN_eV": {"double_zeta": 30.05, "triple_zeta": 29.66, "quadruple_zeta": 29.28}, "triple_over_quadruple_in_%": 1.3}, {"distance_Å": 1.8, "r²SCAN_eV": {"double_zeta": 1.135, "triple_zeta": 1.003, "quadruple_zeta": 0.928}, "triple_over_quadruple_in_%": 8.0}], "against_VASP": {"about": "How close VASP's PAW files can come. These are other runs than those above: r²SCAN without spin and with Fermi smearing of 0.3 eV, for the pair and its atoms, so that both codes treat spin and occupations alike. The values are free energies. VASP had its PBE-made files, a cubic box of 11 Å and the stated cutoff. Its error is against PySCF with all electrons, and includes those of its frozen cores, its overlapping spheres, its cutoff and its box, and that of PySCF's basis. The box's reached 3.5% in tests with Cs, at 3 eV. VASP's error is given as a percentage only where the all-electron repulsion is over 3 eV. A null is a run that didn't converge or finish, as VASP's may not where its spheres overlap far.", "values": [{"distance_Å": 1.1, "all_electrons_eV": 132.7, "VASP_eV": {"Y_sv and Re at 400 eV": 74.31, "Y_sv and Re_pv at 400 eV": 134.9, "Y_sv_GW and Re_sv_GW at 900 eV": 133.0}, "error_in_%": {"Y_sv and Re at 400 eV": -44.0, "Y_sv and Re_pv at 400 eV": 1.6, "Y_sv_GW and Re_sv_GW at 900 eV": 0.2}}, {"distance_Å": 1.2, "all_electrons_eV": 80.11, "VASP_eV": {"Y_sv and Re at 400 eV": 44.59, "Y_sv and Re_pv at 400 eV": 90.38, "Y_sv_GW and Re_sv_GW at 900 eV": 81.63}, "error_in_%": {"Y_sv and Re at 400 eV": -44.3, "Y_sv and Re_pv at 400 eV": 12.8, "Y_sv_GW and Re_sv_GW at 900 eV": 1.9}}, {"distance_Å": 1.3, "all_electrons_eV": 47.36, "VASP_eV": {"Y_sv and Re at 400 eV": 27.02, "Y_sv and Re_pv at 400 eV": 58.07, "Y_sv_GW and Re_sv_GW at 900 eV": 48.46}, "error_in_%": {"Y_sv and Re at 400 eV": -42.9, "Y_sv and Re_pv at 400 eV": 22.6, "Y_sv_GW and Re_sv_GW at 900 eV": 2.3}}, {"distance_Å": 1.4, "all_electrons_eV": 26.75, "VASP_eV": {"Y_sv and Re at 400 eV": 16.59, "Y_sv and Re_pv at 400 eV": 34.84, "Y_sv_GW and Re_sv_GW at 900 eV": 27.27}, "error_in_%": {"Y_sv and Re at 400 eV": -38.0, "Y_sv and Re_pv at 400 eV": 30.2, "Y_sv_GW and Re_sv_GW at 900 eV": 1.9}}, {"distance_Å": 1.5, "all_electrons_eV": 13.8, "VASP_eV": {"Y_sv and Re at 400 eV": 9.441, "Y_sv and Re_pv at 400 eV": 18.87, "Y_sv_GW and Re_sv_GW at 900 eV": 13.98}, "error_in_%": {"Y_sv and Re at 400 eV": -31.6, "Y_sv and Re_pv at 400 eV": 36.7, "Y_sv_GW and Re_sv_GW at 900 eV": 1.3}}, {"distance_Å": 1.6, "all_electrons_eV": 5.786, "VASP_eV": {"Y_sv and Re at 400 eV": 4.09, "Y_sv and Re_pv at 400 eV": 8.509, "Y_sv_GW and Re_sv_GW at 900 eV": 5.838}, "error_in_%": {"Y_sv and Re at 400 eV": -29.3, "Y_sv and Re_pv at 400 eV": 47.1, "Y_sv_GW and Re_sv_GW at 900 eV": 0.9}}, {"distance_Å": 1.8, "all_electrons_eV": -1.917, "VASP_eV": {"Y_sv and Re at 400 eV": -2.108, "Y_sv and Re_pv at 400 eV": -1.374, "Y_sv_GW and Re_sv_GW at 900 eV": -1.926}}, {"distance_Å": 2.0, "all_electrons_eV": -4.507, "VASP_eV": {"Y_sv and Re at 400 eV": -4.492, "Y_sv and Re_pv at 400 eV": -4.407, "Y_sv_GW and Re_sv_GW at 900 eV": -4.533}}, {"distance_Å": 2.2, "all_electrons_eV": -5.184, "VASP_eV": {"Y_sv and Re at 400 eV": -5.162, "Y_sv and Re_pv at 400 eV": -5.141, "Y_sv_GW and Re_sv_GW at 900 eV": -5.204}}, {"distance_Å": 2.4, "all_electrons_eV": -4.974, "VASP_eV": {"Y_sv and Re at 400 eV": -4.961, "Y_sv and Re_pv at 400 eV": -4.945, "Y_sv_GW and Re_sv_GW at 900 eV": -4.973}}]}, "notes_on_the_results": {"doubts": ["At 2 Å a coupled-cluster amplitude is over 0.25, so one determinant describes the pair poorly, and MP2 and CCSD(T) are less sure there.", "At 1.5, 1.6, 1.8 Å MP2 is over 1.5 eV and over 10% from CCSD(T), so its second order isn't enough there."]}, "run_times": ["a free atom's levels in PySCF, in r²SCAN and then Hartree–Fock, to choose its frozen core, 2 runs (1 atoms): 4 to 19 s each on 16 vCPUs (AMD EPYC).", "all-electron runs of a free atom in PySCF: a search of its configurations in r²SCAN, and then LDA, PBE0, ωB97M-V, Hartree–Fock, MP2 and CCSD(T), 2 runs (1 atoms): 127 to 161 s each on 16 vCPUs (AMD EPYC, Intel Xeon).", "all-electron runs of the pair at each distance in PySCF: a search of its configurations in r²SCAN, and then LDA, PBE0, ωB97M-V, Hartree–Fock, MP2 and CCSD(T) (2 atoms): 9,302 s on 32 vCPUs (AMD EPYC).", "a search of the pair's configurations, in all-electron Hartree–Fock in PySCF (2 atoms): 4,712 s on 32 vCPUs (AMD EPYC).", "all-electron runs of a free atom in PySCF, from each high-spin filling of its s and d orbitals: r²SCAN, LDA, PBE0, ωB97M-V, Hartree–Fock, MP2 and CCSD(T), 2 runs (1 atoms): 89 to 150 s each on 16 vCPUs (AMD EPYC).", "all-electron r²SCAN single points without spin in PySCF, of the pair and its atoms (2 atoms): 486 s on 16 vCPUs (AMD EPYC)."]}